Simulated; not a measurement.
{"formula": "C3H6LiO7P", "space_group": "P-1", "property": "lattice thermal conductivity", "of": {"temperature_K": 600}, "method": {"name": "the phonons' Boltzmann equation with three-phonon, four-phonon and isotope scattering, and wave-like tunnelling between branches, on forces from r²SCAN+rVV10", "program": "The DFT code, phono3py 4.13 and FourPhonon 1.3, with our own scripts for the force constants", "known_error": "In our tests near 300 K, some in PBEsol, crystals that were too anharmonic for this method or had imaginary modes came out at 0.3 to 4 times the measured value."}, "notes": ["An element's sites are numbered in the order in which the structure lists them.", "Wavevectors q are in the reciprocal axes of the conventional cell.", "The remaining notes are on the crystal's structure and ground state.", "The gap in r²SCAN+rVV10 is typically 20 to 30% too narrow, by our tests."], "caution": "Some of these results are doubtful; see the notes after them.", "values": {"conductivity_W_per_m_K": null}, "structure": {"cell": {"a": 5.178, "b": 5.524, "c": 11.617, "alpha": 95.1, "beta": 90.42, "gamma": 94.99}, "sites": [["Li", "2i", 0.0142, 0.1772, 0.4304], ["H", "2i", 0.0054, 0.9025, 0.8929], ["H", "2i", 0.2663, 0.0656, 0.2077], ["H", "2i", 0.2588, 0.7154, 0.74], ["H", "2i", 0.4028, 0.071, 0.6802], ["H", "2i", 0.4428, 0.6988, 0.6339], ["H", "2i", 0.493, 0.2937, 0.0078], ["C", "2i", -0.0026, 0.2464, 0.8332], ["C", "2i", 0.0946, 0.9847, 0.1606], ["C", "2i", 0.228, 0.358, 0.9009], ["P", "2i", 0.2662, 0.6612, 0.3514], ["O", "2i", 0.103, 0.588, 0.2308], ["O", "2i", 0.1412, 0.8593, 0.4205], ["O", "2i", 0.2778, 0.4206, 0.4], ["O", "2i", 0.292, 0.5796, 0.9042], ["O", "2i", 0.298, 0.7871, 0.6679], ["O", "2i", 0.3496, 0.2056, 0.9563], ["O", "2i", 0.4544, 0.2511, 0.6873]], "relaxed_in": "r²SCAN+rVV10", "starting_structure": "a measured one from the Crystallography Open Database"}, "ground_state": {"method": "r²SCAN+rVV10", "program": "dft", "energy_above_hull_meV_per_atom": 126, "magnetic_order": "none"}, "notes_on_the_results": {"notes": ["The conductivity isn't settled, since the calculation gives its phonons a mean width of 33.4% of their frequencies, counting none as over 100%, which is too wide for the method, whose limit is 8%. That width may be the method's error, since the crystal has stiff bonds, with phonons up to 3645 cm⁻¹, and where such bonds swing, as in a molecular ion, this method can overstate four-phonon scattering. Without four-phonon scattering, whose calculated rates are unsure once they are so high, the mean width would be 5.6%. The fitted force constants give no imaginary phonon.", "Much of the heat would pass by tunnelling between modes, which this method overestimates in a crystal of weakly bound layers, chains or molecules. The solution itself came to 1.81 W/(m K), as a mean over directions. That and the figures below may be far off, and count as no values. In our tests, crystals that were too anharmonic mostly came out at 0.4 to 0.9 times their measured conductivities, but CuI at 4 times. The force constants were fitted to the forces in 142 randomly displaced supercells, with Born charges found by perturbation theory with r²SCAN.", "By direction, the solution came to 1.67 W/(m K) along a, 2.16 along b and 1.62 along c, and its principal values are 1.06, 2.07 and 2.31. The lowest lies 43° from the normal to a and b. The lowest isn't settled, since much of it is tunnelling between modes, which this method overestimates across weakly bound layers or chains. The middle principal value, 2.07, may be too high, since 93% of it is tunnelling between modes, which this method overestimates across weakly bound chains or molecules.", "The heat capacity is 3.15 MJ/(m³ K). In displacements as large as classical thermal motion's, the cubic forces are 21% of the harmonic ones. The strongest bonds set that figure, which says little of a loosely held atom. Over all the modes, most of which carry little heat, the phonons' widths are on average 33.4% of their frequencies, and would be 5.6% without four-phonon scattering. Four-phonon collisions make 56% of the scattering of those that carry the heat.", "Half of the heat is carried by phonons below 44 cm⁻¹, and nine tenths below 363, in a spectrum that reaches 3645 and whose widest gap runs from 1710 to 2797. Half is carried by free paths of over 1.5 nm, in modes that hold 0.51% of the heat capacity. Half is carried by phonons that are faster than 2.2 km/s, and half by those that live longer than 0.64 ps. These medians follow whichever modes still carry the heat, so more scattering can raise them.", "By frequency, in steps of 100 cm⁻¹ from zero, the shares of the heat are 73, 8, 7, 4, 2 and 2%, with 4% above 600. By branch, counted from the lowest at each wavevector, the first 6 carry 23, 24, 17, 5, 2 and 2%, and the other 102 together 28%.", "These are the 8 modes with the largest shares of the heat on this mesh of 147 wavevectors, each with its number of equivalent wavevectors, its frequency, speed and lifetime, and their joint share: branch 3 at q = (0, 1/7, 0), ×2, 44 cm⁻¹, 4.1 km/s, 1.5 ps, 5.2%; branch 3 at q = (0, 0, 1/3), ×2, 33 cm⁻¹, 2.9 km/s, 2.1 ps, 4.5%; branch 2 at q = (1/7, 0, 0), ×2, 28 cm⁻¹, 3.2 km/s, 1.8 ps, 4.0%; branch 1 at q = (1/7, 0, 0), ×2, 25 cm⁻¹, 2.6 km/s, 2.5 ps, 3.8%; branch 2 at q = (1/7, −1/7, 0), ×2, 33 cm⁻¹, 3.1 km/s, 2.0 ps, 3.8%; branch 2 at q = (0, 1/7, 0), ×2, 26 cm⁻¹, 3.1 km/s, 1.7 ps, 3.4%; branch 2 at q = (0, 0, 1/3), ×2, 25 cm⁻¹, 2.3 km/s, 2.1 ps, 3.0%; branch 1 at q = (1/7, −1/7, 0), ×2, 28 cm⁻¹, 2.4 km/s, 2.2 ps, 2.6%. The modes nearest Γ also stand for the longer waves that the mesh misses, so their shares, and those of the lowest frequencies, depend on the mesh. The four-phonon rates are sampled at random, so the lifetime and share of a mode that is scattered mostly that way can be far off.", "It would be 20% higher without four-phonon scattering, the same with one isotope of each element, and the same by relaxation times. Tunnelling between modes gives 92% of it, or 1.7 W/(m K), which is left out of the shares of the heat above. In grains of 100 nm, whose walls scatter every phonon, it is 1.81 W/(m K), or 100% as much. That includes 1.7 W/(m K) of tunnelling, which was calculated again with the walls' scattering added to the modes' widths. Of the heat in those grains, tunnelling aside, half is carried below 44 cm⁻¹ and nine tenths below 371, and the lowest three branches carry 62%. Tunnelling isn't calculated again for the mean values without four-phonon scattering and with one isotope of each element, but is held at 1.7 W/(m K).", "By the fitted force constants, the lowest optical mode at Γ is 63 cm⁻¹, moving the atoms mostly along b, with 57% of its kinetic energy on O (12% on O1 and 10% on O5), 20% on C and 17% on P; and the lowest mode of the waves that double the cell, at q = (0, 0, 1/2), is 27 cm⁻¹, with 60% of its kinetic energy on O (12% on O3 and 11% on O1), 21% on P and 11% on C. Under 40 cm⁻¹ the fit can be off by tens of cm⁻¹, and can hide a weak instability. A mode can be low because its atoms are heavy, so these shares needn't show which atom is held most loosely.", "At 600 K its phonons are strongly damped. Heat then also shifts their frequencies, which is left out, and can change the value by a third or more. The widths and the four-phonon share may be too high, and the conductivity too low, since the crystal has stiff bonds, with phonons up to 3645 cm⁻¹, and where such bonds swing, as in a molecular ion, this method can overstate four-phonon scattering. Hydrogen's zero-point motion is large, and its effect on the force constants is left out. In our test, r²SCAN gave LiH 1.5 times its measured conductivity, and NaH 3 times a pressed pellet's.", "A separate calculation of its harmonic spectrum, by frozen waves, found no imaginary mode at its own wavevectors."]}, "run_times": {"this_property": ["Drawing of randomly displaced supercells: 6 s on 4 vCPUs (AMD EPYC).", "r²SCAN+rVV10 single point, 146 runs: from 5 s (108 atoms, 4 k-points) to 37 s (180 atoms, 2 k-points) on 16 vCPUs, summing to 23 min.", "r²SCAN DFPT permittivity and Born charges with their ground state (36 atoms, 32 k-points, further k-points of its own for the field's response): 10 s on 16 vCPUs (AMD EPYC).", "phono3py and FourPhonon, phonon Boltzmann transport with three-phonon scattering and randomly sampled four-phonon processes, after a fit of force constants to given forces (36 atoms, 147 three-phonon q-points): 39 min on 32 vCPUs (AMD EPYC).", "Together these used 27 vCPU-hours."]}}